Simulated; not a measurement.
{"formula": "K3NaPa2Te6", "space_group": "C2/m", "property": "effective masses", "method": {"name": "r²SCAN+rVV10 without spin–orbit coupling or phonons, as the bare bands' conductivity masses, averaged over each edge's carriers at 300 K", "program": "The DFT code and BoltzTraP2 26.3.1"}, "notes": ["A carrier's mass is the harmonic mean over directions.", "The distance to the next band is the least at one k-point, among the states within 0.1 eV of the edge.", "The moments are held in their order, which a real crystal may have lost at 300 K. Another order, even of nearly the same energy, can halve or double a heavy mass.", "Values are capped at 50 mₑ. A heavier mass is only rough, and the interpolation's noise can make it far too light.", "In reality an actinide's 5f bands are much changed by spin–orbit coupling and by correlation, which are left out, so the figures for any edge that is made of them are only a rough guide.", "Coordinates of k are in the reciprocal axes of the conventional cell.", "The remaining notes are on the crystal's structure and ground state.", "Few compounds of Pa have been made, so a missing competing phase is likelier than usual.", "A partly filled 5f shell has several states in r²SCAN, and a calculation can end in one that is up to 0.1 eV per atom above the lowest, with another gap and another ranking of the magnetic orders.", "Spin–orbit coupling, which is left out, splits the 5f bands of protactinium, and may change the band gap markedly.", "With moments on an open 5f shell, the gap in r²SCAN+rVV10 was typically one to two thirds of HSE06's in our tests, both without spin–orbit coupling, which may narrow them.", "r²SCAN+rVV10 can choose the wrong magnetic order, or give one to a crystal that really has none."], "caution": "Some of these results are doubtful; see the notes after them.", "structure": {"cell": {"a": 7.927, "b": 13.729, "c": 8.459, "beta": 108.14}, "sites": [["K", "2a", 0, 0, 0], ["K", "4g", 0, 0.3406, 0], ["Na", "2d", 0, 0.5, 0.5], ["Pa", "4h", 0, 0.1676, 0.5], ["Te", "4i", 0.2218, 0, 0.7121], ["Te", "8j", 0.2472, 0.325, 0.7156]], "relaxed_in": "r²SCAN+rVV10", "starting_structure": "a calculated one from the Alexandria database"}, "values": {"electron_mass_mₑ": 18, "electron_masses_by_direction_mₑ": {"at 6° from the normal to the bc plane": 14, "at 6° from c": 18, "along b": 22}, "electron_density_of_states_mass_mₑ": 14, "effective_density_of_conduction_states_at_300_K_per_cm3": 1.3e+21, "conduction_bottom_at": "zone-boundary point k = (0.5, 0.5, −0.5)", "distance_to_the_next_conduction_band_of_its_spin_eV": 0.0, "hole_mass_mₑ": "over 50", "hole_masses_by_direction_mₑ": {"along c": "over 50", "along b": "over 50", "normal to the bc plane": "over 50"}, "hole_density_of_states_mass_mₑ": 29, "effective_density_of_valence_states_at_300_K_per_cm3": 3.9e+21, "valence_top_at": "zone-boundary point k = (0, 1, 0)", "distance_to_the_next_valence_band_of_its_spin_eV": 1.17}, "ground_state": {"method": "r²SCAN+rVV10", "program": "dft", "energy_above_hull_meV_per_atom": 0, "magnetic_order": "antiferromagnetic"}, "notes_on_the_results": {"notes": ["The valence band comes within 0.02 eV of its top at the zone-boundary point k = (0.5, 0.5, −0.5) too.", "Holes, whose edge lies at the zone-boundary point k = (0, 1, 0): 1500 mₑ along c, 3400 along b and 4700 normal to the bc plane, with a harmonic mean of 2600. Their band comes within 0.02 eV of that edge at the zone-boundary point k = (0.5, 0.5, −0.5), where the gap counts as direct. Their density-of-states mass, with all bands and valleys, is 28.8 mₑ. At the edge's own wavevector, the next band of its spin lies 1.19 eV lower. Among the states within 0.1 eV of the edge, that vertical distance falls to about 1.17 eV.", "HSE06 puts the conduction bottom at zone-boundary point k = (0, 1, 0), so the electrons' masses may differ from these.", "The gap of these bands, 0.92 eV, is well under HSE06's, 2.50, so their edges may be other states than the real ones, or have other shapes.", "The remaining notes are on the crystal's structure and ground state.", "The ground state's moments on protactinium are the spins alone, without the orbital moments that spin–orbit coupling brings. The real moments on protactinium, and their order, may be quite different, or they may vanish."], "on_the_method": {"known_error": "We have no test on magnets or on bands as narrow as its electrons' and holes', whose masses depend strongly on the functional, and whose real carriers often hop as small polarons."}}, "run_times": {"this_property": ["r²SCAN+rVV10 single point with band energies, 4 runs (12 atoms, 100 k-points, spin-polarised): from 53 s (bands at 46 k-points) to 3.5 min (bands at 134 k-points) on 16 vCPUs (Intel Xeon), summing to 9.3 min.", "BoltzTraP2, band interpolation and Boltzmann transport (12 atoms, 10 bands, 144 irreducible k-points): 5 s on 4 vCPUs (AMD EPYC).", "Together these used 2.5 vCPU-hours."]}}